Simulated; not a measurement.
{"kind": "the pinning of a ferroelectric domain wall by a point defect", "material": "HfO₂", "phase": "the polar orthorhombic phase (Pca2₁), with its long axis a, its polar and spacer layers of oxygen stacked along b, and its polar axis c. Its non-polar parent is taken as the cubic fluorite", "condition": "on its own relaxed lattice", "wall": "180° wall on (010), with the tetragonal pattern kept and the polar layers in register", "domains": "B is A under the operation (−a,b,−c) about a cation's site of the cubic fluorite. The tetragonal pattern is the oxygen columns' alternating shift along a.", "route": "As the wall moves, each oxygen stays within its own tetrahedron of cations.", "defect": "N in place of O, with a charge of −1", "site": "at (0.25, 0.75, 0.25) of the non-polar parent's cell. The oxygen's site has 3 cation neighbours in A and 3 in B", "method": "Plane-wave PAW DFT at 0 K, with no applied field and no zero-point energy, in our DFT code, whose builds are named with the runs below. The main method is r²SCAN+rVV10, on whose forces the structures were relaxed. The periodic cell has 216 sites and two walls, and is 45 Å long. Its vectors are held at the clean cell's, midway through a step. The defect repeats every 7.3 Å along the wall, one to 53 Å², and every energy is for that area. A uniform background balances its charge, with no correction. Its images make a charged sheet, whose field can attract a wall that is more polarisable than a domain. One wall was put at 4 places, 5.0 Å apart. At each, the defect began on its own site, wherever the switching had carried that, and its diffusion wasn't searched. Deep in a domain the defect lies 12.6 Å or more from either wall. Each time DFT relaxed it, the learned potential PET-MAD then relaxed 11 shaken copies, and DFT tried the lowest other forms that it found, and those from the wall's other places, if any. PET-MAD also relaxed up to 12 starts each time with one nearby oxygen moved by about 1 Å. DFT tried up to three low forms from those, and any like forms from the other places, short of a hop, which lowered none of the structures. Switching carries the defect along, and a wall that leaves it behind wasn't calculated. A wall's stated distance leaves out any slide or lean of under a fifth of a step. At its lowest place, the host's moves and any empty site count from a clean cell whose wall lies only about there, which can shift them by 0.1 Å or more. A climbing elastic band joins each place to the next. It began on the clean wall's path, and on another too where PET-MAD found a lower one from other orders of the moving rows. Those bands passed a lower form, which was relaxed as a further place, without shaken copies. Its band was split there, and the parts were relaxed again. So no one barrier is given for the step through the defect. The values in r²SCAN, PBEsol, LDA and HSE06 are single points on the main method's structures, stretched to each one's own lattice, which tend to agree better than separate relaxations would. At this wall the LDA can favour the form halfway through a step, where it usually has no point. So its barriers, which count from a band's ends, can lie far under its highest climbs, as they did by 21 to 69% in three alloys that are rich in Zr. Our DFT code's energies are on a shifted 2×2×1 k-mesh, at a cutoff of 540 eV (510 in HSE06). Its search for lower electronic states was on for each of those points, which were closed shells, without spin.", "numerical_checks": "For 55 cases in AlN, GaN and ZnO, a cell of 1.5 or 2 times the area, with longer columns, changed 54 bindings by 0.012 eV on average (7% of their mean size, and 0.15 eV at most, though some under 0.04 eV rose by half or more), and one by 0.22 eV, or 46% (GaN's N vacancy with a charge of +3, which took another form in the wider cell). But the barrier through the defect, less the clean wall's, fell in 46 of the 47 that have one, on average by about 100% of its mean size, and in nine enough to change its sign. For three defects in PbTiO₃, at 2.25 times the area, those two changes were 27% and 87%. For six at HfO₂'s Pbca wall, at twice the area, they were 7% and 104%, and for a charged vacancy the second changed sign. At another of HfO₂'s (010) walls three bindings fell by 8 to 38%, most for a charged vacancy that had held the wall partway through a step. So barriers, and such bindings, hold only for the cell that is named. Other walls of fluorites, and the niobates, hadn't been compared so. In 16 cases VASP's bindings on the same structures differed by 4% on average. Three times as many shaken copies changed none of 15 defects in AlN, HfO₂ and PbTiO₃ by over 1 meV, but shakes can miss a lower form altogether. Only fluorites can have had such starts, and the method says if they did. ", "series": ["The 180° wall on (010), with the tetragonal pattern kept and the polar layers in register, moving so that each oxygen stays within its own tetrahedron of cations, in HfO₂, on its own relaxed lattice, with a defect at (0.25, 0.75, 0.25) of the non-polar parent's cell, in a supercell of 216 sites, changing the defect", "The 180° wall on (010), with the tetragonal pattern kept and the polar layers in register, moving so that each oxygen stays within its own tetrahedron of cations, in HfO₂, with N in place of O, with a charge of −1, at (0.25, 0.75, 0.25) of the non-polar parent's cell, changing the biaxial strain", "The 180° wall on (010), with the tetragonal pattern kept and the polar layers in register, moving so that each oxygen stays within its own tetrahedron of cations, in HfO₂, with N in place of O, with a charge of −1, at (0.25, 0.75, 0.25) of the non-polar parent's cell, changing the cell's width", "The 180° wall on (010), with the tetragonal pattern kept and the polar layers in register, moving so that each oxygen stays within its own tetrahedron of cations, with N in place of O, with a charge of −1, at (0.25, 0.75, 0.25) of the non-polar parent's cell, in a supercell of 216 sites, changing the crystal"], "lab_check": "No measured wall energy, barrier or binding energy was found for HfO₂ or ZrO₂, so these values are unchecked. Of the first twelve 180° walls calculated in Hf₀.₅Zr₀.₅O₂, the main method's lowest is the one that is locally Pbca, which is the one that has been imaged (PMC8814215). That is a weak test, since earlier calculations agree. A preprint's line scans find more La at two of HfO₂'s walls than in the domains (arXiv:2603.15041), and our mark, set beforehand, was that La paired with a vacancy binds by over 0.05 eV at more than half of the walls. It does so at four of the six that were calculated, one of them by only 0.07 eV, and the other two give no binding, since the vacancy hops. That too is weak, as it tests only a sign, and our rule for telling a hop was settled after those runs.", "doubts": ["Some of these results are doubtful; see the notes after them."], "frame": "The wall lies in the xy plane, with the domain A above it and B below, and a step moves it upwards, so that B grows. From the non-polar parent, A's cations are shifted against its anions towards +x, and B's towards −x, and at a 90° wall both towards +z as well. A row is a line of atoms along x.", "meanings": "The binding energy is how far the lowest of the wall's places lies below the defect deep in the domain that it prefers. It's about zero or negative for a defect that repels the wall. It's counted from the named site, and another may be far lower even in a domain. The highest climb is the largest rise from any place to a later one as the wall passes, where steps beyond those calculated are taken to have the clean barrier.", "binding_energy_eV": {"r²SCAN+rVV10": 0.143, "r²SCAN": 0.11, "PBEsol": 0.181, "LDA": 0.265, "HSE06": 0.171}, "energy_deep_in_B_less_that_deep_in_A_eV": {"r²SCAN+rVV10": 0.0, "r²SCAN": 0.001, "PBEsol": 0.0, "LDA": 0.0, "HSE06": 0.002}, "clean_wall's_barrier_eV": {"r²SCAN+rVV10": 0.264, "r²SCAN": 0.282, "PBEsol": 0.234, "LDA": 0.191, "HSE06": 0.254}, "highest_climb_to_pass_the_defect_upwards_and_downwards_eV": {"r²SCAN+rVV10": [0.407, 0.406], "r²SCAN": [0.394, 0.392], "PBEsol": [0.416, 0.415], "LDA": [0.456, 0.456], "HSE06": [0.427, 0.425]}, "agreement": "The methods agree on the sign of the defect's binding energy to the wall, and span 58% of the largest value. The methods agree on the sign of the highest climb to pass the defect, in the harder direction, less the clean wall's barrier, and span 58% of the largest value.", "as_the_wall_passes": {"states": ["defect deep in A", "wall 7.6 Å below the defect", "top of band 1", "wall 2.5 Å below the defect", "top of band 2", "wall 0.1 Å above the defect", "top of band 3", "wall 2.5 Å above the defect", "top of band 4", "wall 7.5 Å above the defect", "defect deep in B"], "energies_eV": {"r²SCAN+rVV10": [0.0, -0.012, 0.231, -0.103, -0.088, -0.143, -0.088, -0.103, 0.231, -0.013, 0.0], "r²SCAN": [0.0, -0.013, 0.23, -0.11, -0.083, -0.108, -0.083, -0.11, 0.23, -0.013, 0.001], "PBEsol": [0.0, -0.012, 0.198, -0.12, -0.12, -0.181, -0.12, -0.12, 0.198, -0.013, 0.0], "LDA": [0.0, -0.012, 0.175, -0.128, -0.154, -0.265, -0.154, -0.128, 0.174, -0.014, 0.0], "HSE06": [0.0, -0.013, 0.186, -0.142, -0.135, -0.171, -0.135, -0.142, 0.185, -0.014, 0.002]}}, "in_r²SCAN+rVV10": {"clean_wall_energy_mJ_per_m2": 420, "single_domain": {"lattice_Å": {"a": 5.231, "b": 5.018, "c": 5.043}, "change_of_polarisation_as_the_wall_passes_by_Berry_phases_µC_per_cm2": 108.0}, "deep_in_A": {"N in place of O": {"distances_to_the_nearest_counter_ions_Å": [1.99, 2.06, 2.08, 3.24], "Bader_charge": -1.7}, "furthest_move_of_a_host_atom": "O, by 0.09 Å"}, "deep_in_B": {"N in place of O": {"distances_to_the_nearest_counter_ions_Å": [1.99, 2.06, 2.08, 3.25], "Bader_charge": -1.7}, "furthest_move_of_a_host_atom": "O, by 0.09 Å"}, "at_the_lowest_of_the_wall's_places": {"N in place of O": {"distances_to_the_nearest_counter_ions_Å": [2.05, 2.05, 2.22, 2.22], "Bader_charge": -1.77}, "furthest_move_of_a_host_atom": "O, by 0.14 Å"}}, "from_the_last_filled_level_to_the_first_empty_one_on_the_k-mesh_deep_in_A_deep_in_B_and_at_the_lowest_place_eV": {"about": "The charged sheet bends the bands across this cell, which can narrow these by 1 eV or more, and in a squat cell its images can widen them. So they're neither the crystal's gap nor a lone defect's level.", "r²SCAN+rVV10": [3.63, 3.63, 4.28], "HSE06": [4.49, 4.5, 5.24], "with_the_walls_and_no_defect": {"r²SCAN+rVV10": 4.94, "HSE06": 6.09}}, "structure_in_r²SCAN+rVV10": {"about": "The atoms within 3.9 Å of the defect at the lowest of the wall's places, in Å from it.", "atoms": ["N 0.000 0.000 0.000", "Hf 1.239 1.095 1.210", "Hf -1.235 1.097 -1.212", "Hf -1.175 -1.436 1.223", "Hf 1.177 -1.438 -1.223", "O -0.001 -2.603 -0.001", "O -2.587 -0.468 0.058", "O 2.588 -0.468 -0.059", "O -0.147 -0.364 2.694", "O 0.152 -0.365 -2.695", "O -0.001 2.726 -0.002", "O 2.508 2.128 -0.024", "O -2.511 2.128 0.020", "O 0.009 2.215 2.447", "O -0.006 2.215 -2.450", "O -2.390 0.014 -2.588", "O 2.395 0.013 2.585", "O -2.663 0.046 2.657", "O 2.668 0.047 -2.660", "O 0.019 -3.013 2.459", "O -0.016 -3.013 -2.461"]}, "notes_on_the_results": {"doubts": ["At its lowest place the wall is partway through a step. Holding it there costs more for a larger area, so the binding depends on the defects' spacing."]}, "run_times": ["r²SCAN+rVV10 relaxation of the unit cell in our DFT code, with starts or steps proposed by the learned potential PET-MAD, and its Berry phases (12 atoms): 73 s on 8 vCPUs (AMD EPYC).", "r²SCAN+rVV10 relaxations and elastic bands of a clean wall in our DFT code, with starts or steps proposed by the learned potential PET-MAD (108 atoms): 2,751 s on 8 vCPUs (AMD EPYC).", "r²SCAN+rVV10 single points in our DFT code, with a search for lower electronic states (108 atoms): 905 s on 8 vCPUs (AMD EPYC).", "r²SCAN+rVV10 relaxations and elastic bands of the clean wall in the defect's cell, in our DFT code, with starts or steps proposed by the learned potential PET-MAD (216 atoms): 2,625 s on 32 vCPUs (AMD EPYC).", "r²SCAN+rVV10 relaxations of the defect with the wall at one place, in our DFT code, with starts or steps proposed by the learned potential PET-MAD, 7 runs (216 atoms): 187 to 426 s each on 16 vCPUs (AMD EPYC).", "r²SCAN+rVV10 relaxations in our DFT code, where the defect's forms at the wall's places differed, from each other's, 2 runs (216 atoms): 1,151 to 1,194 s each on 16 vCPUs (AMD EPYC).", "a search by the learned potential PET-MAD for forms of the defect with one anion moved far, and r²SCAN+rVV10 relaxations in our DFT code of any low ones, 6 runs: 154 to 289 s each on 16 vCPUs (AMD EPYC, Intel Xeon).", "r²SCAN+rVV10 elastic bands of one step of the wall, in our DFT code, with starts or steps proposed by the learned potential PET-MAD, 3 runs (216 atoms): 1,652 to 1,781 s each on 16 vCPUs (AMD EPYC).", "r²SCAN+rVV10 elastic band in our DFT code, repeated with more images, with starts or steps proposed by the learned potential PET-MAD, 2 runs (216 atoms): 1,740 to 2,117 s each on 16 vCPUs (AMD EPYC).", "r²SCAN+rVV10 single points in our DFT code, with a search for lower electronic states, 2 runs (216 atoms): 1,195 to 4,190 s each on 16 vCPUs (AMD EPYC).", "r²SCAN relaxation of the unit cell in our DFT code, with starts or steps proposed by the learned potential PET-MAD, and its Berry phases (12 atoms): 61 s on 8 vCPUs (AMD EPYC).", "r²SCAN single points in our DFT code, with a search for lower electronic states, 2 runs (216 atoms): 1,281 to 3,570 s each on 16 vCPUs (AMD EPYC).", "PBEsol relaxation of the unit cell in our DFT code, with starts or steps proposed by the learned potential PET-MAD, and its Berry phases (12 atoms): 63 s on 8 vCPUs (AMD EPYC).", "PBEsol single points in our DFT code, with a search for lower electronic states, 2 runs (216 atoms): 302 to 1,064 s each on 16 vCPUs (AMD EPYC).", "LDA relaxation of the unit cell in our DFT code, with starts or steps proposed by the learned potential PET-MAD, and its Berry phases (12 atoms): 55 s on 8 vCPUs (AMD EPYC).", "LDA single points in our DFT code, with a search for lower electronic states, 2 runs (216 atoms): 310 to 1,183 s each on 16 vCPUs (AMD EPYC).", "HSE06 relaxation of the unit cell in our DFT code, with starts or steps proposed by the learned potential PET-MAD (12 atoms): 63 s on 8 vCPUs (AMD EPYC).", "HSE06 single points in our DFT code, with a search for lower electronic states, 2 runs (216 atoms): 168 to 397 s each on one H200."]}